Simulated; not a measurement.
{"formula": "K2PdS8O26", "space_group": "P-1", "property": "surface energy and band edges", "of": {"face": "(0 0 1)", "termination": "O, with O at 0.19 Å and K at 0.36 Å beneath it as cut"}, "method": {"name": "r²SCAN on a slab, with HSE06 for the band edges that are marked so", "program": "dft", "known_error": "In our tests on ten faces, ionisation energies were on average 0.4 eV off in HSE06 and 0.8 in r²SCAN, and up to 1.1 and 1.7 too low (MgO), and seven faces' affinities 0.3 and 0.4 eV off on average, and up to 0.9 and 1.2; the surface energy is untested."}, "notes": ["The cut breaks 6.5 K–O (2.82 to 2.84 Å) bonds per nm², for the two new faces together.", "The slab is bare and stoichiometric. A learned potential (PET-OMat) chose its cut and starting positions, from which r²SCAN relaxed it, with its middle held. A reconstruction may have been missed.", "The remaining notes are on the crystal's structure and ground state.", "In our tests on compounds of Rh, Ir, Pd, Pt or Au with oxygen or a halogen, the gap in r²SCAN was typically 30 to 50% narrower than HSE06's, which may itself be too wide."], "caution": "Some of these results are doubtful; see the notes after them.", "structure": {"cell": {"a": 7.427, "b": 8.743, "c": 8.993, "alpha": 79.04, "beta": 90.18, "gamma": 71.87}, "sites": [["K", "2i", 0.3737, 0.7329, 0.6461], ["Pd", "1a", 0, 0, 0], ["S", "2i", 0.1292, 0.6838, 0.2725], ["S", "2i", 0.1706, 0.1741, 0.2048], ["S", "2i", 0.2784, 0.2205, 0.6884], ["S", "2i", 0.3752, 0.3071, 0.9675], ["O", "2i", 0.0207, 0.7535, 0.7623], ["O", "2i", 0.083, 0.3573, 0.6822], ["O", "2i", 0.089, 0.7616, 0.1097], ["O", "2i", 0.149, 0.7863, 0.373], ["O", "2i", 0.1937, 0.3291, 0.0588], ["O", "2i", 0.2041, 0.0348, 0.1252], ["O", "2i", 0.2538, 0.5194, 0.2939], ["O", "2i", 0.2574, 0.071, 0.6653], ["O", "2i", 0.3219, 0.1457, 0.3146], ["O", "2i", 0.3547, 0.46, 0.87], ["O", "2i", 0.3505, 0.1766, 0.8672], ["O", "2i", 0.4009, 0.2956, 0.605], ["O", "2i", 0.4578, 0.7813, 0.9375]], "relaxed_in": "r²SCAN", "starting_structure": "a calculated one from the Materials Project", "slab": {"atoms": 111, "thickness_A": 26.4, "surface_cell": {"a": 7.43, "b": 8.74, "gamma": 71.9}}}, "values": {"surface_energy_J_per_m2": 0.089, "ionisation_energy_eV": 6.88, "electron_affinity_eV": 4.81, "ionisation_energy_hse06_eV": 8.05, "electron_affinity_hse06_eV": 4.24, "gap_at_face_eV": 2.07, "tensile_surface_stress_averaged_over_directions_N_per_m": 0.0, "outer_atoms_move_out_from_slab_middle_A": {"O": -0.01}}, "ground_state": {"method": "r²SCAN", "program": "dft", "energy_above_hull_meV_per_atom": 0, "magnetic_order": "none"}, "notes_on_the_results": {"notes": ["The face is weakly bound and r²SCAN lacks long-range dispersion forces, so its surface energy may be too low.", "The remaining notes are on the crystal's structure and ground state.", "The crystal's relaxation moved far from the starting structure."]}, "run_times": {"this_property": ["The learned potential PET-OMat, first guess at the structure, which DFT may not use (37 atoms): 13 s on 4 vCPUs (AMD EPYC).", "The learned potential PET-OMat, screening and relaxations of candidate slabs, 3 runs (at most 128 atoms): from 2.0 min (1 face) to 7.3 min (12 faces) on 16 vCPUs (Intel Xeon), summing to 13 min.", "r²SCAN relaxation in a fixed cell, 6 runs (cell with vacuum): from 64 s (74 atoms, 6 k-points, 13 steps) to 3.6 min (185 atoms, 4 k-points, 12 steps) on 16 vCPUs (AMD EPYC), summing to 12 min.", "r²SCAN single point, 12 runs: from 9 s (37 atoms, 3×3×3 k-mesh) to 66 s (185 atoms, 4 k-points, cell with vacuum) on 16 vCPUs (AMD EPYC), summing to 5.4 min.", "r²SCAN single point with band energies, 5 runs: from 9 s (37 atoms, 18 k-points, bands at 1 k-point) to 2.8 min (185 atoms, 4 k-points, bands at 14 k-points, cell with vacuum) on 16 vCPUs (AMD EPYC), summing to 7.0 min.", "HSE06 single point with band energies (37 atoms, 18 k-points, bands at 4 k-points): 27 s on 32 vCPUs (AMD EPYC).", "HSE06 single point, 3 runs (4 k-points, cell with vacuum): from 71 s (74 atoms) to 5.0 min (111 atoms) on 16 vCPUs (AMD EPYC), summing to 7.7 min.", "Together these used 12 vCPU-hours.", "These runs were for 3 cuts of its faces together."]}}